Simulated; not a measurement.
{"formula": "Er3Os4Ge13", "space_group": "Pm-3n", "property": "relaxed structure and formation energy", "method": {"name": "r²SCAN", "program": "our DFT code", "known_error": "On compounds of trivalent lanthanides with 4f in the core in our tests, it missed measured volumes by 1.5% and five formation enthalpies by 0.1 eV per atom on average. Its competing phases and elements may have used any of our builds. Put on one zero, their energies agreed within 0.13 meV per atom in nine of ten, but about one magnetic run in fifty ended in another state."}, "notes": ["A learned potential took the relaxation's first steps, and DFT finished it. No distortion of lower symmetry was looked for, except any that an order of spins or orbitals brings, so the crystal may be unstable against one.", "The values with spin–orbit coupling rest on a further run, with no atom moved. All the others leave it out. The coupling's change in the states at the Fermi level is from a coarse mesh of k-points, which in our tests left it up to 0.06 per eV per atom off.", "The hull is built from a list of measured and predicted phases of these elements, in the same method. Most of those were relaxed by a learned potential and then loosely by DFT, which in a few left the potential's cell as it was.", "The states at the Fermi level are averaged over about 0.1 eV.", "A label such as Ge1 counts that element's sites, in the structure's order.", "The formation energy is relative to hcp Er (taken without spin, though weak 5d moments would lower that metal by about 20 meV per atom in r²SCAN with 4f frozen), hcp Os and diamond Ge.", "Our list of phases has no other structure of this formula, so none was compared.", "Er is calculated as trivalent, with its 4f electrons held in the core, so their moment and levels are left out. Its PAW file is pslibrary's, regenerated with an added f projector that was set by agreement with VASP.", "Holding 4f in the core leaves false steps in formation energy from one lanthanide to the next. The energy above the hull mostly cancels these steps. A frozen 4f shell overstates the lanthanides' contraction.", "Its values with spin–orbit coupling are our DFT code's without it, plus the changes that VASP finds in r²SCAN, since our DFT code can't add it with our PAW files that hold 4f electrons in the core."], "structure": {"cell": {"a": 8.993}, "sites": [["Er", "6c", 0.25, 0, 0.5], ["Os", "8e", 0.25, 0.25, 0.25], ["Ge", "2a", 0, 0, 0], ["Ge", "24k", 0, 0.1436, 0.2963]], "relaxed_in": "r²SCAN", "before_relaxation": {"source": "a calculated one from the Materials Project", "space_group": "Pm-3n", "cell": {"a": 9.061}, "sites": [["Er", "6c", 0.25, 0, 0.5], ["Os", "8e", 0.25, 0.25, 0.25], ["Ge", "2a", 0, 0, 0], ["Ge", "24k", 0, 0.1452, 0.3013]]}}, "values": {"formation_energy_eV_per_atom": -0.326, "energy_above_hull_meV_per_atom": 32, "band_gap_eV": 0.0, "states_at_fermi_level_per_eV_per_atom": 0.32, "unenhanced_sommerfeld_coefficient_mJ_per_K2_per_mol_of_atoms": 0.75, "density_g_per_cm3": 10.08, "volume_Å3_per_atom": 18.18, "magnetic_order_without_4f_moments": "none", "formation_energy_with_spin_orbit_eV_per_atom": -0.323, "band_gap_with_spin_orbit_eV": 0.0, "states_at_fermi_level_with_spin_orbit_per_eV_per_atom": 0.34, "dimensions_of_bonding": 3, "is_polar": false, "nearest_neighbours_Å": {"Os–Ge": 2.48, "Ge–Ge": 2.58, "Er–Ge": 3.17}, "neighbours": {"Er": "12 Ge (8 at 3.17 and 4 at 3.23 Å) and 4 Os at 3.18 Å", "Os": "6 Ge at 2.48 Å and 3 Er at 3.18 Å", "Ge1": "12 Ge at 2.96 Å [distorted icosahedron]", "Ge2": "2 Os at 2.48 Å, 8 Ge (1 at 2.58 and 7 at 2.96 to 3.26 Å) and 3 Er (2 at 3.17 and 1 at 3.23 Å)"}, "lowest_mixture_of_other_formulas": [{"formula": "ErOsGe2", "space_group": "Pbam", "share_of_atoms": 0.6, "formation_energy_eV_per_atom": -0.583, "structure_is_from": "the Materials Project"}, {"formula": "Ge", "share_of_atoms": 0.25}, {"formula": "OsGe2", "space_group": "C2/m", "share_of_atoms": 0.15, "formation_energy_eV_per_atom": -0.057, "structure_is_from": "the Materials Project"}], "energy_above_that_mixture_meV_per_atom": 32}, "notes_on_the_results": {"notes": ["The relaxed crystal is itself among the listed phases, one from the Materials Project, and the Materials Project or the COD lists a sample in its space group.", "No lower state came from starting with parallel spins."]}, "run_times": {"relaxation_and_ground_state": ["The learned potential PET-OMat, first guess at the structure, which DFT may not use (40 atoms): 9 s on 4 vCPUs (AMD EPYC).", "Our DFT code, r²SCAN single point, 3 runs (40 atoms, spin-polarised): from 19 s (3×3×3 k-mesh) to 39 s (54 k-points, light settings) on 16 vCPUs (Intel Xeon), summing to 85 s.", "Our DFT code, r²SCAN single point (40 atoms, 54 k-points, light settings): 36 s on 4 vCPUs (Intel Xeon).", "Our DFT code, r²SCAN relaxation, 2 runs (40 atoms): 13 s (128 k-points, 3 steps) and 14 s (54 k-points, 6 steps) on 16 vCPUs (AMD EPYC).", "Our DFT code, r²SCAN single point with band energies (40 atoms, 54 k-points, bands at 36 k-points): 33 s on 16 vCPUs (Intel Xeon)."]}}